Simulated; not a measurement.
{"formula": "BiRhO3", "space_group": "Pnma", "property": "quasiparticle band gap", "method": {"name": "G₀W₀ from r²SCAN, without phonons or spin–orbit coupling, but for the values that name the coupling", "program": "dft", "known_error": "In our tests on nine simple compounds of Tl, Pb or Bi, G₀W₀ from r²SCAN was 0.3 eV too wide on average with spin–orbit coupling."}, "notes": ["For the gap with spin–orbit coupling, each band edge is moved as the coupling moves it in r²SCAN.", "The DFT code gives the quasiparticle levels, and our own scripts extrapolate them in plane waves and k-points and interpolate them onto a denser mesh of k-points.", "Coordinates of k are in the reciprocal axes of the conventional cell.", "The remaining notes are on the crystal's structure and ground state.", "A real form can lie above another if it is made at high pressure or temperature. DFT can also misrank two forms, as r²SCAN puts rutile above anatase, and hcp Co above bcc."], "caution": "The crystal's structure or ground state is in some doubt; see the notes after the results.", "structure": {"cell": {"a": 5.853, "b": 7.756, "c": 5.361}, "sites": [["Bi", "4c", 0.0632, 0.25, 0.4846], ["Rh", "4a", 0, 0, 0], ["O", "4c", 0.4589, 0.25, 0.618], ["O", "8d", 0.1865, 0.5428, 0.6723]], "relaxed_in": "r²SCAN", "starting_structure": "a calculated one from the Materials Project"}, "values": {"band_gap_eV": 1.22, "gap_type": "indirect", "valence_top_at": "near k = (0.28, 0, 0.25)", "conduction_bottom_at": "near k = (0, 0.34, 0)", "least_direct_gap_eV": 1.49, "least_direct_gap_at": "near k = (0.19, 0, 0.17)", "numerical_error_eV": 0.07, "quasiparticle_weight_at_valence_top": 0.71, "quasiparticle_weight_at_conduction_bottom": 0.71, "gap_between_the_same_states_in_r²SCAN_eV": 0.65, "gap_between_the_same_states_with_bare_exchange_eV": 8.9, "band_gap_with_spin_orbit_eV": 1.19, "least_direct_gap_with_spin_orbit_eV": 1.45}, "measured": ["Measured: band gap 1.3 eV (powder, diffuse reflectance)."], "ground_state": {"method": "r²SCAN", "program": "dft", "energy_above_hull_meV_per_atom": 26, "band_gap_eV": 0.64, "band_gap_with_spin_orbit_eV": 0.61, "magnetic_order": "none"}, "notes_on_the_results": {"notes": ["On 64 k-points, with the screening and the empty bands cut off at 100 eV, G₀W₀'s gap is an unconverged 1.14 eV. Extrapolating the mesh, from 32 and 64 points, changes that by 0.00 eV. Extrapolating the basis, by runs with harder PAW files and cutoffs of up to 260 eV on a coarser mesh, and by a remainder that is fitted to higher cutoffs in small cells, changes it by +0.08 eV. An edge lies between the mesh's points, where the correction is interpolated. The numerical error is about ±0.07 eV, mostly from the basis.", "With the coupling, r²SCAN's least direct gap is 0.86 eV. Its bands are taken not to be inverted, since the states on the gap's two sides don't exchange their weights on the elements.", "The remaining notes are on the crystal's structure and ground state.", "Another structure of this formula, one built by analogy with a form of CaRhO₃, in space group Cmcm, lies 25 meV per atom below the crystal."]}, "run_times": {"this_property": ["G₀W₀@r²SCAN quasiparticle energies with their ground state, 2 runs (20 atoms): 27 s (32 k-points, 653 bands, 100 eV screening cutoff) and 35 s (2 k-points, 2,433 bands, 260 eV screening cutoff) on 16 vCPUs (AMD EPYC).", "G₀W₀@r²SCAN quasiparticle energies with their ground state (20 atoms, 64 k-points, 653 bands, 100 eV screening cutoff): 57 s on 60 vCPUs (Intel Xeon).", "G₀W₀@r²SCAN quasiparticle energies with their ground state, 3 runs (20 atoms, 2 k-points): from 9 s (653 bands, 100 eV screening cutoff) to 27 s (1,287 bands, 165 eV screening cutoff) on 4 vCPUs (AMD EPYC), summing to 53 s.", "r²SCAN single point with band energies, 3 runs (20 atoms): from 14 s (96 k-points, bands at 4 k-points) to 20 s (96 k-points, bands at 16 k-points) on 4 vCPUs, summing to 48 s.", "r²SCAN+SOC single point with band energies, 2 runs (20 atoms, 72 k-points): 18 s (with a search for the band edges over many further k-points) and 25 s (bands at 9 k-points) on 16 vCPUs (AMD EPYC).", "Together these used 92 vCPU-minutes."]}}